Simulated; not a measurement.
{"formula": "CsRb4P4", "space_group": "C2/m", "property": "band gap", "method": {"name": "HSE06, without phonons or spin–orbit coupling", "program": "dft", "known_error": "We have no test on such magnets, and in our tests on 44 magnetic insulators of 3d metals HSE06 missed the measured gap by 0.7 eV on average."}, "notes": ["Whether the gap is direct is judged in the zone of the magnetic cell, which is twice as large as the crystal's primitive cell and folds its bands.", "The remaining notes are on the crystal's structure and ground state.", "r²SCAN+rVV10 can choose the wrong magnetic order, or give one to a crystal that really has none."], "structure": {"cell": {"a": 11.239, "b": 5.605, "c": 10.584, "beta": 122.84}, "sites": [["Cs", "2a", 0, 0, 0], ["Rb", "4i", 0.1361, 0, 0.4418], ["Rb", "4i", 0.2424, 0, 0.837], ["P", "4i", 0.4082, 0, 0.3806], ["P", "4i", 0.4758, 0, 0.2225]], "relaxed_in": "r²SCAN+rVV10", "starting_structure": "a calculated one from the Open Quantum Materials Database"}, "values": {"band_gap_eV": 0.51, "gap_type": "indirect", "least_direct_gap_eV": 0.91, "sizes_of_the_largest_moments_within_atomic_spheres_μB": {"P": 0.11}}, "ground_state": {"method": "r²SCAN+rVV10", "program": "dft", "energy_above_hull_meV_per_atom": 0, "band_gap_eV": 0.11, "magnetic_order": "antiferromagnetic"}, "run_times": {"this_property": ["HSE06 single point with band energies, 3 runs (18 atoms, 12 k-points, spin-polarised): from 32 s (bands at 7 k-points) to 78 s (bands at 17 k-points) on 32 vCPUs (Intel Xeon), summing to 2.6 min."]}}